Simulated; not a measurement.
{"title": "CF₄ breaking its C–F bond, on bare β-Mo₂N(001)", "sort": "an etchant's dissociation", "process": "chemical etching, by neutral molecules or atoms in a vacuum, with no ions, light or solvent", "equation": "the surface + CF₄(g) → CF₃ (on 3 Mo) + F (on 1 Mo)", "notation": "A star marks an atom that is bound to the rest of the solid, a dot a dangling bond, and (g) one molecule or atom in the gas.", "surface": "bare β-Mo₂N(001).", "molecules": ["CF₄, carbon tetrafluoride"], "series": [{"series": "A molecule breaks one of its bonds on a bare surface (the surface: bare β-Mo₂N(001))", "what_changes": "the etchant", "here": "CF₄"}, {"series": "A molecule breaks one of its bonds on a bare surface (the etchant: CF₄)", "what_changes": "the surface and its site", "here": "bare β-Mo₂N(001)"}], "method": {"slab": "The slab was cut from the bulk crystal, with 4 atomic layers. The lowest 2 are held at the bulk's places. The best arrangements from annealing with the learned potential PET-MAD-S were at most 0.01 eV lower in DFT. For this record DFT relaxed all but the 48 held atoms of the slab's 96 (Mo₆₄N₃₂), in a periodic cell of 12.01 by 12.01 Å at 90° (1.44 nm²) that is 25 Å high.", "dft": "Plane-wave PAW DFT, with a cutoff of 570 eV (around which the plane waves fade out), a 3×3 mesh of k-points centred on Γ, Gaussian smearing of 0.2 eV and a dipole correction. Each gas is one molecule in a box, at the same cutoff. Structures were converged on r²SCAN+rVV10's own forces, to 0.03 eV/Å unless a doubt says otherwise, by our optimiser, in which a learned potential only chooses the next point. Each energy is then a single point with a search for lower electronic states, magnetic ones included. The values in rev-vdW-DF2 and RPBE are such single points on r²SCAN+rVV10's structures, and not those methods' own minima or saddles. RPBE has no dispersion term, so can put a state that dispersion binds, as it does a large adsorbed molecule, far too high.", "search": "Paths were searched with the potential PET-MAD (PET-MAD-S 1.6, learned from r²SCAN without spin), with D3(BJ) added. From 6 choices of reacting atoms it relaxed 112 poses with the bonds half made, tried to climb from 16 of them to saddles, and drove the bonds from 10 other starts, and found 21 paths, repeats included. The choices were of these sorts: with only F drawn to Mo; with F drawn to Mo and C to N; with F drawn to Mo and C to Mo. 8 of the lowest paths were then tried in DFT. The record gives one that runs downhill from the gas if there is one, and otherwise the lowest, preferring those without side reactions. Each saddle has a negative curvature in DFT, and was followed down on both sides. A lower path, or another reaction altogether, may exist. Any barrier between the gas and the path's start wasn't searched for in DFT. Beside those counts, a second search from 36 new starts, with another learned potential, offered DFT two further paths. The lowest product was sought from poses of the whole gas, and then by 365 relaxations in another learned potential, with the fragments set down at random sites or as in like cases' products. DFT relaxed 5 of the forms that those searches gave. The times that are listed leave out those searches' runs on the potentials.", "zero_point_terms": "They are harmonic, from the vibrations of 9 atoms at and around the reacting bonds, with all the others held.", "warnings": "The optimiser's points go through the program's interface for dynamics, which can warn of a trajectory's energy whenever the search jumps to an unrelated structure. A real change of electronic state at a given structure shows against its single point, and is then listed as a doubt."}, "known_errors": ["This sort of step hasn't been checked against measurements. Where 17 saddles from the same search were set against experiments, mostly for small molecules on silicon and metals, r²SCAN+rVV10's energy from the gas was off by 0.38 eV on average (70% of their mean size), and too low in 16. In a related check of 14 measured bonds of H, O, Cl and I atoms to metals, r²SCAN+rVV10 overbound by a mean 12% (28% in the four with a halogen), where RPBE erred by 5%.", "In a random 44 steps with a whole barrier, a harder search from another seed moved that by a mean 0.04 eV (3%), and lowered no highest saddle by over 0.05 eV, but in two it found only a barrier 0.3 or 0.5 eV (5 or 48%) higher. Of eight with a partial or stray path, it lowered one by 1.05 eV (75% of those barriers' mean). Of 11 with no barrier, it gave a saddle in one. ", "Energies are electronic ones, extrapolated to no smearing, with no zero-point, thermal or entropy terms and no spin–orbit coupling. They hold for this slab and coverage, and the slab's size wasn't varied for this case."], "doubts": ["Some of these results are doubtful; see the notes after them."], "reacting_bonds": {"mechanism_searched": "One C–F bond parts. The halves were drawn towards open atoms of the surface, but are free to end anywhere, or to part further.", "site_and_mechanism": "with only F drawn to Mo", "bonds_to_break": ["F98–C97"], "pairs_that_the_search_drew_together": ["Mo89–F98"]}, "outcome": "One saddle was found on the path.", "values": [{"quantity": "barrier", "definition": "The energy of the saddle less that of the path's start.", "eV": {"r²SCAN+rVV10": 0.99, "rev-vdW-DF2": 0.85, "RPBE": 0.95}, "agreement": "The slab's 2 methods with dispersion span 0.14 eV, or 14% of r²SCAN+rVV10's value.", "zero_point_term_to_add_eV": {"r²SCAN+rVV10": -0.08}}, {"quantity": "saddle's energy from the gas", "definition": "The energy of the saddle less that of the reactants apart. It's negative where the saddle lies below the gas's level.", "eV": {"r²SCAN+rVV10": 0.69, "rev-vdW-DF2": 0.7, "RPBE": 1.21}, "agreement": "The slab's 2 methods with dispersion agree on the sign, and span 0.01 eV, or 1% of r²SCAN+rVV10's value. RPBE, without dispersion, has the same sign as r²SCAN+rVV10.", "zero_point_term_to_add_eV": {"r²SCAN+rVV10": -0.06}}, {"quantity": "reverse barrier", "definition": "The energy of the saddle less that of the path's end.", "eV": {"r²SCAN+rVV10": 3.39, "rev-vdW-DF2": 3.04, "RPBE": 2.66}, "agreement": "The slab's 2 methods with dispersion span 0.35 eV, or 10% of r²SCAN+rVV10's value.", "zero_point_term_to_add_eV": {"r²SCAN+rVV10": 0.0}}, {"quantity": "largest rise", "definition": "Each method's own largest rise from one state to a later one, between the reactants and the products, among the states that it calculated. In r²SCAN+rVV10 it's from the path's start to the saddle.", "eV": {"r²SCAN+rVV10": 0.99, "rev-vdW-DF2": 0.85, "RPBE": 1.21}, "agreement": "The slab's 2 methods with dispersion span 0.14 eV, or 14% of r²SCAN+rVV10's value.", "zero_point_term_to_add_eV": {"r²SCAN+rVV10": -0.08}}, {"quantity": "adsorption energy", "definition": "The energy of the path's start less that of the reactants apart. It's negative where the gas binds, before it reacts. Only places near the reacting sites were searched.", "eV": {"r²SCAN+rVV10": -0.29, "rev-vdW-DF2": -0.15, "RPBE": 0.26}, "agreement": "The slab's 2 methods with dispersion agree on the sign, and span 0.14 eV, or 48% of r²SCAN+rVV10's value. RPBE, without dispersion, has the opposite sign to r²SCAN+rVV10.", "zero_point_term_to_add_eV": {"r²SCAN+rVV10": 0.01}}, {"quantity": "reaction energy", "definition": "The energy of the path's end less that of the reactants apart. It's negative where the step releases energy. The product is the minimum in which this path ends, and may not be the lowest.", "eV": {"r²SCAN+rVV10": -2.7, "rev-vdW-DF2": -2.34, "RPBE": -1.44}, "agreement": "The slab's 2 methods with dispersion agree on the sign, and span 0.36 eV, or 13% of r²SCAN+rVV10's value. RPBE, without dispersion, has the same sign as r²SCAN+rVV10.", "zero_point_term_to_add_eV": {"r²SCAN+rVV10": -0.06}}], "rate_constants": {"about": "log₁₀ of rates in s⁻¹ over one saddle at one site, by harmonic transition-state theory. Each takes its method's energies, and r²SCAN+rVV10's quantum vibrations of the atoms that the zero-point terms cover, with those under 50 cm⁻¹ raised to that. The spread is that of the methods with dispersion. It isn't the whole error, since tunnelling, other paths, anharmonic motion and the other atoms' entropy are left out. None is given where a barrier is too low for the theory, or from a molecule that the method binds by under 3kT. They haven't been checked against measurements, and aren't rates of growth or etching.", "tables": [{"of": "From the gas over the saddle. It's for a free site and an ideal gas at 1 Torr, and holds while adsorbed molecules mostly desorb again. None is given where they would mostly fill the site.", "rates": [{"celsius": 25, "log10_per_second": {"r²SCAN+rVV10": -8.7, "rev-vdW-DF2": -8.8, "RPBE": -17.5}, "spread_in_decades": 0.1}, {"celsius": 250, "log10_per_second": {"r²SCAN+rVV10": -3.5, "rev-vdW-DF2": -3.6, "RPBE": -8.5}, "spread_in_decades": 0.1}, {"celsius": 600, "log10_per_second": {"r²SCAN+rVV10": -0.5, "rev-vdW-DF2": -0.5, "RPBE": -3.5}, "spread_in_decades": 0.0}]}, {"of": "From the path's start over the saddle. The molecule can desorb instead, so this doesn't rank gases by how readily they react.", "rates": [{"celsius": 25, "log10_per_second": {"r²SCAN+rVV10": -2.9, "rev-vdW-DF2": -0.5, "RPBE": null}, "spread_in_decades": 2.4}, {"celsius": 250, "log10_per_second": {"r²SCAN+rVV10": 3.9, "rev-vdW-DF2": null, "RPBE": null}}, {"celsius": 600, "log10_per_second": {"r²SCAN+rVV10": 7.6, "rev-vdW-DF2": null, "RPBE": null}}]}, {"of": "Backwards from the path's end over the saddle.", "rates": [{"celsius": 25, "log10_per_second": {"r²SCAN+rVV10": -43.7, "rev-vdW-DF2": -37.8, "RPBE": -31.3}, "spread_in_decades": 5.9}, {"celsius": 250, "log10_per_second": {"r²SCAN+rVV10": -18.8, "rev-vdW-DF2": -15.5, "RPBE": -11.8}, "spread_in_decades": 3.3}, {"celsius": 600, "log10_per_second": {"r²SCAN+rVV10": -5.6, "rev-vdW-DF2": -3.6, "RPBE": -1.4}, "spread_in_decades": 2.0}]}]}, "notes": ["A separate search over sites and conformers found no product of this equation alone that lies more than 0.05 eV below this path's.", "In rev-vdW-DF2 the atoms' moments differ much from r²SCAN+rVV10's in the surface before the step, the path's start, the saddle and the path's end.", "In RPBE the atoms' moments differ much from r²SCAN+rVV10's in the surface before the step, the path's start, the saddle and the path's end."], "states": {"about": "All of these are r²SCAN+rVV10's, unless a key names another method. An atom's number is its place in the cell, and a bonded neighbour is any atom within about 1.3 times the sum of the covalent radii, which at a saddle can be a mere contact. Energies count from the surface before the step, with any arriving gas far away. An imaginary wavenumber is from DFT's curvature along a direction that the optimiser's model gave, so its size is a lower limit. Atoms' moments are Hirshfeld's. Where a molecule has no bound empty level, its LUMO is a state of its box. A d band's centre is taken from 10 eV below the Fermi level to 5 eV above. The dipole is the whole cell's, and is positive where its positive end is on top.", "in_order": [{"state": "the surface before the step", "is": "a minimum", "bonded_neighbours_Å": {"Mo89": "N60 1.99, N85 2.14, N84 2.14"}, "bader_charges_e": {"Mo89": 0.94}, "moments_muB": {"cell": 0.0, "Mo89": 0.01}, "work_function_eV": 3.78, "d_band_centres_from_the_fermi_level_eV": {"Mo89": -0.63}, "cell's_moment_by_method_muB": {"r²SCAN+rVV10": 0.0, "rev-vdW-DF2": 0.0, "RPBE": 0.0}, "dipole_e_Å": 0.29}, {"state": "the arriving gas", "is": "a molecule of CF₄", "lengths_Å": {"F98–C97": 1.32}, "bonded_neighbours_Å": {"C97": "F99 1.32, F98 1.32, F101 1.32, F100 1.32", "F98": "C97 1.32"}, "bader_charges_e": {"C97": 2.66, "F98": -0.66}, "homo_lumo_gap_eV": {"r²SCAN+rVV10": 10.81}}, {"state": "the path's start", "is": "a minimum", "energy_eV": -0.29, "lengths_Å": {"F98–C97": 1.34, "Mo89–F98": 2.64}, "bonded_neighbours_Å": {"Mo89": "N60 2.00, N84 2.15, N85 2.15", "C97": "F99 1.32, F101 1.32, F100 1.32, F98 1.34", "F98": "C97 1.34"}, "bader_charges_e": {"Mo89": 0.98, "C97": 2.65, "F98": -0.69, "sum over the atoms from the gas": -0.06}, "moments_muB": {"cell": 0.06, "Mo89": 0.0, "C97": 0.0, "F98": 0.0}, "work_function_eV": 3.56, "dipole_e_Å": 0.47}, {"state": "the saddle", "is": "a saddle", "energy_eV": 0.69, "lengths_Å": {"F98–C97": 1.82, "Mo89–F98": 2.09}, "imaginary_wavenumber_per_cm": 489, "bonded_neighbours_Å": {"Mo89": "N60 2.08, N85 2.15, N84 2.16, F98 2.09", "C97": "F99 1.30, F101 1.31, F100 1.32", "F98": "Mo89 2.09"}, "bader_charges_e": {"Mo89": 1.14, "C97": 2.24, "F98": -0.62, "sum over the atoms from the gas": -0.41}, "moments_muB": {"cell": 0.56, "Mo89": 0.01, "C97": 0.28, "F98": 0.05}, "work_function_eV": 3.71, "dipole_e_Å": 0.36}, {"state": "the path's end", "is": "a minimum", "energy_eV": -2.7, "lengths_Å": {"F98–C97": 3.67, "Mo89–F98": 1.91}, "bonded_neighbours_Å": {"Mo89": "F98 1.91, N85 2.11, N60 2.11, N84 2.23", "C97": "F101 1.32, F100 1.45, F99 1.46, Mo75 2.22", "F98": "Mo89 1.91"}, "bader_charges_e": {"Mo89": 1.3, "C97": 1.33, "F98": -0.68, "sum over the atoms from the gas": -1.36}, "moments_muB": {"cell": 0.28, "Mo89": 0.0, "C97": 0.0, "F98": 0.0}, "work_function_eV": 4.3, "dipole_e_Å": -0.12, "other_bonds_since_the_reactants": "Mo75–C97, Mo91–F100 and Mo96–F99 formed"}]}, "structures": {"about": "Positions in Å of the reacting groups and the atoms that hold them, with the vacuum along +z. The minima and saddles are r²SCAN+rVV10's. The slab is periodic in its plane, so two bonded atoms may be printed a cell apart.", "the path's start": "N60 4.51 10.51 10.07; Mo75 4.50 7.51 11.96; N84 3.00 9.01 12.35; N85 6.01 12.02 12.35; Mo89 4.50 10.52 12.07; Mo91 4.51 16.52 12.07; Mo96 1.49 7.50 12.07; C97 5.31 9.72 15.48; F98 4.52 10.49 14.71; F99 5.04 9.99 16.75; F100 5.06 8.45 15.23; F101 6.57 10.00 15.23", "the saddle": "N60 4.51 10.51 10.04; Mo75 4.49 7.50 11.96; N84 2.98 9.00 12.29; N85 6.02 12.03 12.30; Mo89 4.50 10.52 12.11; Mo91 4.51 16.52 12.07; Mo96 1.47 7.48 12.06; C97 5.18 9.43 15.36; F98 4.40 10.59 14.20; F99 4.73 9.75 16.54; F100 4.80 8.22 15.00; F101 6.47 9.58 15.26", "the path's end": "N60 4.50 10.51 10.05; Mo75 4.43 7.45 11.93; N84 2.99 9.03 12.12; N85 6.06 12.07 12.35; Mo89 4.57 10.60 12.16; Mo91 4.46 16.56 12.07; Mo96 1.49 7.42 12.07; C97 3.84 6.92 14.00; F98 4.41 10.54 14.06; F99 2.41 7.08 14.20; F100 3.97 5.50 14.23; F101 4.36 7.45 15.10"}, "notes_on_the_results": {"doubts": ["In r²SCAN+rVV10 this slab is slightly lower with weak magnetic moments, which may be an artefact of the functional.", "The program warned of the electronic state or energy of the saddle (changed order)."]}, "run_times": ["search for the step's paths with the learned potential PET-MAD and D3(BJ) (101 atoms): 2,629 s on 16 vCPUs (AMD EPYC).", "starts for a second search with the learned potential PET-MAD and D3(BJ) (101 atoms): 399 s on 8 vCPUs (AMD EPYC).", "searches for saddles and their ends with a learned potential, and not DFT (101 atoms): 25 s on one shared H100.", "single points on a second search's paths with the learned potential PET-MAD and D3(BJ) (101 atoms): 146 s on 4 vCPUs (AMD EPYC).", "r²SCAN+rVV10 relaxation, with the learned potential PET-MAD choosing the steps (96 atoms): 305 s on 16 vCPUs (AMD EPYC).", "a run of the DFT code that needed more memory (96 atoms): 2,484 s on 16 vCPUs (Intel Xeon).", "r²SCAN+rVV10 single point, with a search for lower electronic states, 11 runs (96 to 101 atoms): 1,419 to 10,370 s each on 32 vCPUs (AMD EPYC, AMD EPYC 9755, Intel Xeon, Intel Xeon 6975P-C).", "r²SCAN+rVV10 relaxation of a molecule in the DFT code, with the learned potential PET-MAD choosing the steps (5 atoms): 15 s on 8 vCPUs (AMD EPYC).", "r²SCAN+rVV10 single point of a molecule in the DFT code, with a search for lower electronic states (5 atoms): 16 s on 8 vCPUs (AMD EPYC).", "r²SCAN+rVV10 search for saddles and their ends in the DFT code, with the learned potential PET-MAD choosing the steps (101 atoms): 28,728 s on 32 vCPUs (AMD EPYC).", "r²SCAN+rVV10 relaxation, with the learned potential PET-MAD choosing the steps, 7 runs (101 atoms): 2,016 to 3,536 s each on 32 vCPUs (AMD EPYC, AMD EPYC 9755, Intel Xeon 6975P-C).", "rev-vdW-DF2 single point of a molecule in the DFT code, with a search for lower electronic states (5 atoms): 10 s on 8 vCPUs (AMD EPYC).", "RPBE single point of a molecule in the DFT code, with a search for lower electronic states (5 atoms): 5 s on 8 vCPUs (AMD EPYC).", "rev-vdW-DF2 single point, with a search for lower electronic states (96 atoms): 472 s on 32 vCPUs (AMD EPYC 9755).", "RPBE single point, with a search for lower electronic states (96 atoms): 2,229 s on 32 vCPUs (Intel Xeon).", "rev-vdW-DF2 single points on 3 structures in the DFT code, with a search for lower electronic states (101 atoms): 3,600 s on 32 vCPUs (Intel Xeon).", "RPBE single points on 3 structures in the DFT code, with a search for lower electronic states (101 atoms): 1,317 s on 32 vCPUs (AMD EPYC).", "r²SCAN+rVV10 force constants by finite differences in the DFT code, 3 runs (101 atoms): 5,058 to 8,984 s each on 32 vCPUs (AMD EPYC, Intel Xeon).", "r²SCAN+rVV10 force constants by finite differences in the DFT code (5 atoms): 65 s on 8 vCPUs (AMD EPYC).", "r²SCAN+rVV10 force constants by finite differences in the DFT code (96 atoms): 2,321 s on 16 vCPUs (AMD EPYC 9755)."]}